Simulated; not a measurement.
{"title": "H₂O breaking the Si–Si back bond of (*Si)₂Si(OH)₂, with NH₃ as the proton's relay, on Si(100)-(2×1), with one H on each dimer atom (after 1 H₂O)", "sort": "cleavage of a back bond", "process": "chemical etching, by neutral molecules or atoms in a vacuum, with no ions, light or solvent", "equation": "(*Si)₂Si(OH)₂ + H₂O(g) + NH₃(g) → (*Si)Si(OH)₃ + *SiH + NH₃(g)", "notation": "A star marks an atom that is bound to the rest of the solid, a dot a dangling bond, and (g) one molecule or atom in the gas.", "surface": "Si(100)-(2×1), with one H on each dimer atom. On the reacting Si atom, OH took the place of H. The surface had already been through (*Si)₂(*SiH)Si(OH) + H₂O(g) → (*Si)₂Si(OH)₂ + *SiH₂. Each earlier step gave the lowest such product that a search found, whatever its barrier.", "molecules": ["H₂O, water", "NH₃, ammonia"], "series": [{"series": "A molecule breaks one of a surface atom's bonds (the etchant: H₂O; the surface: Si(100)-(2×1), with one H on each dimer atom; the site: 1; the bond: to *Si (a back bond); the atom's end groups: (OH)₂; the atom's bonds to the solid: 2; the earlier steps: 1 × H₂O)", "what_changes": "the proton's relay", "here": "NH₃"}, {"series": "A molecule breaks one of a surface atom's bonds (the etchant: H₂O; the proton's relay: NH₃; the atom's end groups: (OH)₂; the atom's bonds to the solid: 2; the earlier steps: 1 × H₂O; the kind of bond: one to the solid)", "what_changes": "the surface and its site, and where an atom has unlike bonds the one that breaks", "here": "Si(100)-(2×1), with one H on each dimer atom; site 1; (*Si)₂Si(OH)₂; bond to *Si (a back bond)"}, {"series": "A molecule breaks one of a surface atom's bonds (the etchant: H₂O; the proton's relay: NH₃; the surface: Si(100)-(2×1), with one H on each dimer atom; the site: 1; the atom's end groups at first: (OH); the kind of bond: one to the solid; the earlier steps' gas: H₂O)", "what_changes": "the number of earlier steps on that atom, and where an atom has unlike bonds the one that breaks", "here": "1, (*Si)₂Si(OH)₂, bond to *Si (a back bond)"}], "method": {"slab": "The slab was cut from the bulk crystal, with 7 atomic layers and an H-capped back. The lowest 2 layers and their H are held. For this record DFT relaxed all but the 32 held atoms of the slab's 84 (Si₅₆H₂₆O₂), in a periodic cell of 10.87 by 10.87 Å at 90° (1.18 nm²) that is 27.5 Å high.", "dft": "Plane-wave PAW DFT, with a cutoff of 540 eV (around which the plane waves fade out), a 2×2 mesh of k-points shifted from Γ by 0.5 and 0.5 of a step, Gaussian smearing of 0.01 eV and a dipole correction. Each gas is one molecule in a box, at the same cutoff. Structures were converged on r²SCAN+rVV10's own forces, to 0.03 eV/Å unless a doubt says otherwise, by our optimiser, in which a learned potential only chooses the next point. Each energy is then a single point with a search for lower electronic states, magnetic ones included. The values in HSE06-D3(BJ), rev-vdW-DF2 and RPBE are such single points on r²SCAN+rVV10's structures, and not those methods' own minima or saddles. RPBE has no dispersion term, so can put a state that dispersion binds, as it does a large adsorbed molecule, far too high.", "search": "Paths were searched with the potential PET-MAD (PET-MAD-S 1.6, learned from r²SCAN without spin), with D3(BJ) added. From 2 choices of reacting atoms it relaxed 167 poses with the bonds half made, tried to climb from 17 of them to saddles, and drove the bonds from 16 other starts, and found 7 paths, repeats included. 5 of the lowest paths were then tried in DFT. The record gives one that runs downhill from the gas if there is one, and otherwise the lowest, preferring those without side reactions. Each saddle has a negative curvature in DFT, and was followed down on both sides. A lower path, or another reaction altogether, may exist. Any barrier between the gas and the path's start wasn't searched for in DFT. Beside those counts, a second search from 30 new starts, with another learned potential, offered DFT two further paths. The path that is given came from it. The lowest product was also sought by a second search, from new starts. Adsorbed forms were then sought again, by 234 relaxations on PET-MAD, this time also keeping those in which a proton passes to a base. DFT relaxed none of the new forms.", "clusters": "A value “on a cluster” is the slab's in HSE06-D3(BJ), plus the named method's less HSE06-D3(BJ)'s on H19NO3Si6, which is cut from each structure around the reacting atoms, with H on its 11 cut bonds. A gas is its own cluster. Those runs are the DFT code's, all-electron and scalar-relativistic, with the functionals in x2c-TZVPPall with added diffuse functions, and with no counterpoise correction. CCSD(T) is on restricted Hartree–Fock orbitals, with a frozen core and frozen natural orbitals, in x2c-TZVPPall, and MP2 adds the step to x2c-QZVPPall with diffuse functions, without extrapolating. Whatever the cluster leaves out, such as most of a molecule's binding by dispersion, stays the hybrid's. As a test of the cut, the change from r²SCAN+rVV10 to HSE06-D3(BJ) in the reaction energy differs by 0.03 eV between cluster and slab, or 3% of that value. The lowest product has a cluster of its own, around its reacting atoms and any other changed bonds, which is cut from the surface before the step too. No test of that cut is given.", "zero_point_terms": "They are harmonic, from the vibrations of 18 atoms at and around the reacting bonds, with all the others held.", "warnings": "The optimiser's points go through the program's interface for dynamics, which can warn of a trajectory's energy whenever the search jumps to an unrelated structure. A real change of electronic state at a given structure shows against its single point, and is then listed as a doubt."}, "known_errors": ["Where 17 saddles from the same search were set against experiments, mostly for small molecules on silicon and metals, r²SCAN+rVV10's energy from the gas was off by 0.38 eV on average (70% of their mean size), and too low in 16. Against seven measured activation energies of eliminations from silanes, halodisilanes and germanes in the gas, r²SCAN+rVV10 with zero-point terms was off by 0.18 eV on average (8%), and missed our mark on the changes between like reactions (0.28 eV off, or about 100% of their mean size). On those molecules ωB97M-V (7%) and CCSD(T) (5%) met our marks. The highest step of one atom's removal didn't predict the measured activation energies of eight whole etches of Si and SiO₂, and missed our mark. Three of those, all by halogens or their atoms, had a stage for which no path to a stable product was found, and the other five were off by 0.8 eV on average (about 80%).", "In a random 44 steps with a whole barrier, a harder search from another seed moved that by a mean 0.04 eV (3%), and lowered no highest saddle by over 0.05 eV, but in two it found only a barrier 0.3 or 0.5 eV (5 or 48%) higher. Of eight with a partial or stray path, it lowered one by 1.05 eV (75% of those barriers' mean). Of 11 with no barrier, it gave a saddle in one. ", "Energies are electronic ones, extrapolated to no smearing, with no zero-point, thermal or entropy terms and no spin–orbit coupling. They hold for this slab and coverage, and the slab's size wasn't varied for this case.", "A lower adsorbed form may still lie nearby. ", "A surface that earlier steps prepared may not be in its lowest form. "], "doubts": ["This is the flat monohydride, whereas a wafer that was last cleaned in HF is rougher and richer in H.", "Some of these results are doubtful; see the notes after them."], "reacting_bonds": {"mechanism_searched": "The reacting Si atom gains OH, and the Si atom from which it parts gains H. The proton goes by way of NH₃, which takes it and gives up one of its own.", "site_and_mechanism": "by a relay", "bonds_to_form": ["Si49–O85", "N88–H86", "Si48–H89"], "bonds_to_break": ["O85–H86", "N88–H89", "Si49–Si48"]}, "outcome": "Two saddles were found on the path.", "values": [{"quantity": "barrier, for a part of the step", "definition": "The energy of saddle 2 less that of the path's start. It's the path's largest rise from a minimum to a later saddle.", "eV": {"r²SCAN+rVV10": 0.89, "CCSD(T) on a cluster": 1.13, "HSE06-D3(BJ)": 1.08, "rev-vdW-DF2": 1.03, "RPBE": 1.4, "ωB97M-V on a cluster": 1.07}, "agreement": "The slab's 3 methods with dispersion span 0.19 eV, or 21% of r²SCAN+rVV10's value.", "zero_point_term_to_add_eV": {"r²SCAN+rVV10": -0.12}}, {"quantity": "saddle's energy from the gas, for a part of the step", "definition": "The energy of saddle 2 less that of the reactants apart. It's negative where the saddle lies below the gas's level.", "eV": {"r²SCAN+rVV10": -0.16, "CCSD(T) on a cluster": 0.18, "HSE06-D3(BJ)": 0.05, "rev-vdW-DF2": 0.02, "RPBE": 0.96, "ωB97M-V on a cluster": 0.1}, "agreement": "The slab's 3 methods with dispersion disagree on the sign, and span 0.21 eV, or 131% of r²SCAN+rVV10's value. RPBE, without dispersion, has the opposite sign to r²SCAN+rVV10. CCSD(T) on a cluster has the opposite sign to r²SCAN+rVV10. ωB97M-V on a cluster has the opposite sign to r²SCAN+rVV10.", "zero_point_term_to_add_eV": {"r²SCAN+rVV10": 0.07}}, {"quantity": "reverse barrier, for a part of the step", "definition": "The energy of saddle 2 less that of the path's end. It's the largest such rise on the way back from the path's end.", "eV": {"r²SCAN+rVV10": 1.22, "CCSD(T) on a cluster": 1.47, "HSE06-D3(BJ)": 1.24, "rev-vdW-DF2": 1.23, "RPBE": 1.44, "ωB97M-V on a cluster": 1.47}, "agreement": "The slab's 3 methods with dispersion span 0.02 eV, or 2% of r²SCAN+rVV10's value.", "zero_point_term_to_add_eV": {"r²SCAN+rVV10": -0.04}}, {"quantity": "adsorption energy", "definition": "The energy of the path's start less that of the reactants apart. It's negative where the gas binds, before it reacts. Only places near the reacting sites were searched.", "eV": {"r²SCAN+rVV10": -1.05, "CCSD(T) on a cluster": -0.95, "HSE06-D3(BJ)": -1.03, "rev-vdW-DF2": -1.01, "RPBE": -0.44, "ωB97M-V on a cluster": -0.97}, "agreement": "The slab's 3 methods with dispersion agree on the sign, and span 0.04 eV, or 4% of r²SCAN+rVV10's value. RPBE, without dispersion, has the same sign as r²SCAN+rVV10.", "zero_point_term_to_add_eV": {"r²SCAN+rVV10": 0.2}}, {"quantity": "reaction energy", "definition": "The energy of the products apart less that of the reactants apart. It's negative where the step releases energy. The surface after was relaxed from this path's end, and may not be in its lowest form.", "eV": {"r²SCAN+rVV10": -0.84, "CCSD(T) on a cluster": -0.8, "HSE06-D3(BJ)": -0.65, "rev-vdW-DF2": -0.68, "RPBE": -0.24, "ωB97M-V on a cluster": -0.87}, "agreement": "The slab's 3 methods with dispersion agree on the sign, and span 0.19 eV, or 23% of r²SCAN+rVV10's value. RPBE, without dispersion, has the same sign as r²SCAN+rVV10.", "zero_point_term_to_add_eV": {"r²SCAN+rVV10": 0.02}}, {"quantity": "reaction energy to the lowest product found", "definition": "The same equation's energy, to the lowest product of a separate search over sites and conformers, which a learned potential proposed and DFT relaxed. No path to that product was calculated. This case's series take this value. Its route or site: by a relay. In it Si41 is bonded to H89, Si37, Si50 and Si34; Si49 is bonded to O85, O80, O82 and Si48; O85 is bonded to H87 and Si49; H89 is bonded to Si41.", "eV": {"r²SCAN+rVV10": -0.91, "CCSD(T) on a cluster": -0.88, "HSE06-D3(BJ)": -0.73, "rev-vdW-DF2": -0.77, "RPBE": -0.3, "ωB97M-V on a cluster": -0.96}, "agreement": "The slab's 3 methods with dispersion agree on the sign, and span 0.18 eV, or 20% of r²SCAN+rVV10's value. RPBE, without dispersion, has the same sign as r²SCAN+rVV10."}, {"quantity": "reaction energy before anything leaves", "definition": "The energy of the path's end less that of the reactants apart.", "eV": {"r²SCAN+rVV10": -1.38, "CCSD(T) on a cluster": -1.29, "HSE06-D3(BJ)": -1.18, "rev-vdW-DF2": -1.21, "RPBE": -0.48, "ωB97M-V on a cluster": -1.37}, "agreement": "The slab's 3 methods with dispersion agree on the sign, and span 0.20 eV, or 14% of r²SCAN+rVV10's value. RPBE, without dispersion, has the same sign as r²SCAN+rVV10.", "zero_point_term_to_add_eV": {"r²SCAN+rVV10": 0.12}}, {"quantity": "desorption energy of what leaves", "definition": "The energy of the products apart less that of the path's end. It includes the surface's relaxation afterwards, and no barrier to it was searched for.", "eV": {"r²SCAN+rVV10": 0.54, "CCSD(T) on a cluster": 0.49, "HSE06-D3(BJ)": 0.53, "rev-vdW-DF2": 0.53, "RPBE": 0.24, "ωB97M-V on a cluster": 0.5}, "agreement": "The slab's 3 methods with dispersion agree on the sign, and span 0.01 eV, or 2% of r²SCAN+rVV10's value. RPBE, without dispersion, has the same sign as r²SCAN+rVV10.", "zero_point_term_to_add_eV": {"r²SCAN+rVV10": -0.09}}], "notes": ["Where two minima follow each other on the path, the saddle between them wasn't located. They can differ in conformation or in bonding.", "No rate is given, since the barrier or the vibrations that were calculated don't support one.", "HSE06-D3(BJ)'s values, and those on a cluster that build on them, are less sure, since the program warned of saddle 2 (dispersion reference change)."], "states": {"about": "All of these are r²SCAN+rVV10's, unless a key names another method. An atom's number is its place in the cell, and a bonded neighbour is any atom within about 1.3 times the sum of the covalent radii, which at a saddle can be a mere contact. Energies count from the surface before the step, with any arriving gas far away. An imaginary wavenumber is from DFT's curvature along a direction that the optimiser's model gave, so its size is a lower limit. Stiff vibrations are the harmonic ones above 1300 cm⁻¹, of the atoms around the reacting bonds alone. Bader's charges are left out where their basins were doubtful, and on a slab with covalent bonds between like atoms, where their signs can mislead. Löwdin's are on another scale, and are too positive by the electrons that their orbitals miss, as their mean shows. A slab's gap and edges are those of the whole thin slab at its k-points, surface states and underside included, so they aren't the material's own. Those points omit Γ, so they can overstate even the slab's gap, and serve only to compare states. Where a molecule has no bound empty level, its LUMO is a state of its box. The dipole is the whole cell's, and is positive where its positive end is on top.", "in_order": [{"state": "the surface before the step", "is": "a minimum", "lengths_Å": {"Si49–Si48": 2.36}, "stiff_vibrations_per_cm": [2155, 3697, 3828], "bonded_neighbours_Å": {"Si48": "Si36 2.35, Si56 2.36, Si49 2.36, Si33 2.37", "Si49": "O82 1.64, O80 1.65, Si41 2.36, Si48 2.36"}, "loewdin_charges_e": {"Si48": -0.07, "Si49": 1.12, "mean of all atoms": 0.04}, "gap_eV": {"r²SCAN+rVV10": 1.68, "HSE06-D3(BJ)": 2.12}, "band_edges_from_the_vacuum_eV": {"r²SCAN+rVV10": {"highest_filled": -5.11, "lowest_empty": -3.44}, "HSE06-D3(BJ)": {"highest_filled": -5.37, "lowest_empty": -3.26}}, "dipole_e_Å": 0.09}, {"state": "the first arriving gas", "is": "a molecule of H₂O", "lengths_Å": {"O85–H86": 0.96}, "stiff_vibrations_per_cm": [1642, 3811, 3913], "bonded_neighbours_Å": {"O85": "H86 0.96, H87 0.96", "H86": "O85 0.96"}, "loewdin_charges_e": {"O85": -0.73, "H86": 0.43, "mean of all atoms": 0.04}, "homo_lumo_gap_eV": {"r²SCAN+rVV10": 7.22, "HSE06-D3(BJ)": 7.97}}, {"state": "the second arriving gas", "is": "a molecule of NH₃", "lengths_Å": {"N88–H89": 1.01}, "stiff_vibrations_per_cm": [1670, 1671, 3475, 3593, 3593], "bonded_neighbours_Å": {"N88": "H90 1.01, H89 1.01, H91 1.01", "H89": "N88 1.01"}, "loewdin_charges_e": {"N88": -0.82, "H89": 0.33, "mean of all atoms": 0.04}, "homo_lumo_gap_eV": {"r²SCAN+rVV10": 6.23, "HSE06-D3(BJ)": 6.76}}, {"state": "the path's start", "is": "a minimum", "energy_eV": -1.05, "lengths_Å": {"Si49–O85": 3.6, "N88–H86": 1.77, "Si48–H89": 4.94, "O85–H86": 1.0, "N88–H89": 1.01, "Si49–Si48": 2.35}, "bonded_neighbours_Å": {"Si48": "Si49 2.35, Si36 2.35, Si56 2.36, Si33 2.37", "Si49": "O80 1.63, O82 1.66, Si41 2.34, Si48 2.35", "O85": "H87 0.96, H86 1.00", "H86": "O85 1.00", "N88": "H89 1.01, H91 1.01, H90 1.02", "H89": "N88 1.01"}, "loewdin_charges_e": {"Si48": -0.06, "Si49": 1.09, "O85": -0.7, "H86": 0.38, "N88": -0.76, "H89": 0.33, "mean of all atoms": 0.04}, "gap_eV": {"r²SCAN+rVV10": 1.69, "HSE06-D3(BJ)": 2.13}, "dipole_e_Å": 0.39}, {"state": "intermediate 1", "is": "a minimum", "energy_eV": -0.53, "lengths_Å": {"Si49–O85": 1.84, "N88–H86": 1.14, "Si48–H89": 4.2, "O85–H86": 1.4, "N88–H89": 1.02, "Si49–Si48": 2.44}}, {"state": "saddle 1", "is": "a saddle", "energy_eV": -0.18, "lengths_Å": {"Si49–O85": 1.71, "N88–H86": 1.06, "Si48–H89": 3.54, "O85–H86": 1.69, "N88–H89": 1.02, "Si49–Si48": 3.1}, "angles_deg": {"H86–O85–Si49": 109, "Si48–Si49–O85": 73, "O85–H86–N88": 154, "H89–N88–H86": 110, "N88–H89–Si48": 98, "Si49–Si48–H89": 73}, "imaginary_wavenumber_per_cm": 80, "bonded_neighbours_Å": {"Si48": "Si36 2.35, Si56 2.36, Si33 2.38", "Si49": "O80 1.66, O82 1.68, O85 1.71, Si41 2.37", "O85": "H87 0.96, Si49 1.71", "H86": "N88 1.06", "N88": "H91 1.01, H89 1.02, H90 1.03, H86 1.06", "H89": "N88 1.02"}, "loewdin_charges_e": {"Si48": -0.29, "Si49": 1.34, "O85": -0.74, "H86": 0.37, "N88": -0.53, "H89": 0.37, "mean of all atoms": 0.04}, "gap_eV": {"r²SCAN+rVV10": 1.14, "HSE06-D3(BJ)": 1.52}, "dipole_e_Å": 0.94}, {"state": "intermediate 2", "is": "a minimum", "energy_eV": -0.42, "lengths_Å": {"Si49–O85": 1.66, "N88–H86": 1.09, "Si48–H89": 3.55, "O85–H86": 1.54, "N88–H89": 1.02, "Si49–Si48": 3.84}}, {"state": "intermediate 3", "is": "a minimum", "energy_eV": -0.45, "lengths_Å": {"Si49–O85": 1.63, "N88–H86": 1.02, "Si48–H89": 2.44, "O85–H86": 2.66, "N88–H89": 1.06, "Si49–Si48": 3.83}}, {"state": "saddle 2", "is": "a saddle", "energy_eV": -0.16, "lengths_Å": {"Si49–O85": 1.63, "N88–H86": 1.01, "Si48–H89": 1.78, "O85–H86": 2.7, "N88–H89": 1.43, "Si49–Si48": 3.95}, "angles_deg": {"H86–O85–Si49": 108, "Si48–Si49–O85": 55, "O85–H86–N88": 89, "H89–N88–H86": 106, "N88–H89–Si48": 162, "Si49–Si48–H89": 47}, "imaginary_wavenumber_per_cm": 1083, "bonded_neighbours_Å": {"Si48": "H89 1.78, Si56 2.33, Si36 2.34, Si33 2.39", "Si49": "O85 1.63, O80 1.64, O82 1.65, Si41 2.35", "O85": "H87 0.97, Si49 1.63", "H86": "N88 1.01", "N88": "H86 1.01, H91 1.01, H90 1.02", "H89": "Si48 1.78"}, "loewdin_charges_e": {"Si48": -0.19, "Si49": 1.49, "O85": -0.75, "H86": 0.35, "N88": -0.63, "H89": 0.14, "mean of all atoms": 0.04}, "gap_eV": {"r²SCAN+rVV10": 1.56, "HSE06-D3(BJ)": 1.99}, "dipole_e_Å": 0.32}, {"state": "the path's end", "is": "a minimum", "energy_eV": -1.38, "lengths_Å": {"Si49–O85": 1.62, "N88–H86": 1.01, "Si48–H89": 1.48, "O85–H86": 3.3, "N88–H89": 3.52, "Si49–Si48": 3.96}, "bonded_neighbours_Å": {"Si48": "H89 1.48, Si36 2.33, Si56 2.34, Si33 2.36", "Si49": "O85 1.62, O80 1.65, O82 1.65, Si41 2.38", "O85": "H87 1.00, Si49 1.62", "H86": "N88 1.01", "N88": "H86 1.01, H91 1.01, H90 1.02", "H89": "Si48 1.48"}, "loewdin_charges_e": {"Si48": 0.15, "Si49": 1.49, "O85": -0.78, "H86": 0.34, "N88": -0.75, "H89": -0.07, "mean of all atoms": 0.04}, "gap_eV": {"r²SCAN+rVV10": 1.78, "HSE06-D3(BJ)": 2.22}, "dipole_e_Å": 0.38}, {"state": "the surface after the step", "is": "a minimum", "lengths_Å": {"Si49–O85": 1.64, "Si48–H89": 1.49, "Si49–Si48": 3.85}, "stiff_vibrations_per_cm": [2138, 2170, 3815, 3830, 3855], "bonded_neighbours_Å": {"Si48": "H89 1.49, Si36 2.32, Si56 2.34, Si33 2.37", "Si49": "O82 1.64, O85 1.64, O80 1.64, Si41 2.37", "O85": "H87 0.96, Si49 1.64", "H89": "Si48 1.49"}, "loewdin_charges_e": {"Si48": 0.12, "Si49": 1.49, "O85": -0.75, "H89": -0.09, "mean of all atoms": 0.04}, "gap_eV": {"r²SCAN+rVV10": 1.79, "HSE06-D3(BJ)": 2.23}, "band_edges_from_the_vacuum_eV": {"r²SCAN+rVV10": {"highest_filled": -5.17, "lowest_empty": -3.38}, "HSE06-D3(BJ)": {"highest_filled": -5.43, "lowest_empty": -3.2}}, "dipole_e_Å": 0.09}, {"state": "the leaving gas", "is": "a molecule of NH₃", "lengths_Å": {"N88–H86": 1.01}, "stiff_vibrations_per_cm": [1669, 1670, 3473, 3592, 3593], "bonded_neighbours_Å": {"H86": "N88 1.01", "N88": "H90 1.01, H86 1.01, H91 1.01"}, "loewdin_charges_e": {"H86": 0.33, "N88": -0.82, "mean of all atoms": 0.04}, "homo_lumo_gap_eV": {"r²SCAN+rVV10": 6.23, "HSE06-D3(BJ)": 6.76}}]}, "structures": {"about": "Positions in Å of the reacting groups and the atoms that hold them, with the vacuum along +z. The minima and saddles are r²SCAN+rVV10's. The slab is periodic in its plane, so two bonded atoms may be printed a cell apart.", "the path's start": "Si33 -0.03 5.43 12.46; Si36 2.76 2.76 12.31; Si41 4.13 6.77 13.71; Si48 1.39 4.03 13.74; Si49 2.65 5.53 15.04; Si56 0.49 2.21 14.92; O80 1.70 6.66 15.74; O82 3.41 4.60 16.19; O85 -0.07 5.63 17.41; H86 0.38 4.83 17.81; H87 -0.91 5.33 17.05; N88 1.49 3.59 18.41; H89 1.15 2.64 18.47; H90 2.22 3.61 17.70; H91 1.93 3.81 19.30", "saddle 1": "Si33 0.05 5.38 12.49; Si36 2.72 2.78 12.30; Si41 4.12 6.80 13.79; Si48 1.60 4.16 13.83; Si49 2.86 6.27 15.72; Si56 0.52 2.30 14.81; O80 2.70 7.89 16.09; O82 3.90 5.51 16.80; O85 1.45 5.69 16.50; H86 1.77 4.15 17.13; H87 0.67 5.70 15.95; N88 2.40 3.38 17.49; H89 2.30 2.55 16.91; H90 3.34 3.80 17.37; H91 2.21 3.16 18.46", "saddle 2": "Si33 0.05 5.41 12.50; Si36 2.74 2.75 12.30; Si41 4.13 6.86 13.83; Si48 1.46 4.00 13.80; Si49 3.11 6.87 15.95; Si56 0.40 2.17 14.80; O80 3.16 8.42 16.45; O82 4.00 6.01 17.05; O85 1.56 6.37 16.09; H86 1.56 3.96 17.32; H87 1.32 5.72 15.40; N88 2.40 3.72 16.82; H89 2.15 4.03 15.45; H90 3.17 4.31 17.14; H91 2.62 2.74 16.95", "the path's end": "Si33 0.01 5.45 12.45; Si36 2.74 2.68 12.22; Si41 4.12 6.84 13.87; Si48 1.41 3.96 13.64; Si49 3.07 6.65 16.00; Si56 0.50 2.22 14.91; O80 2.89 8.27 16.26; O82 4.11 5.97 17.10; O85 1.64 5.95 16.27; H86 1.63 3.64 18.63; H87 1.70 5.08 16.77; N88 2.18 3.76 17.79; H89 2.46 4.67 14.40; H90 3.09 4.12 18.06; H91 2.31 2.85 17.38"}, "notes_on_the_results": {"doubts": ["O85–H86 parted between the path's start and intermediate 1, where no saddle was located, so the saddles given are those of other parts of the step.", "Intermediate 1 lies 0.52 eV above the path's start. No path up to it was converged, so a higher saddle may lie there."]}, "run_times": ["relaxations with the learned potential PET-MAD and D3(BJ), 2 runs (81 to 84 atoms): 64 to 135 s each on 8 vCPUs (AMD EPYC, Intel Xeon).", "r²SCAN+rVV10 relaxation, with the learned potential PET-MAD choosing the steps, 19 runs (81 to 91 atoms): 33 to 140 s each on 16 vCPUs (AMD EPYC, AMD EPYC 9755, Intel Xeon).", "r²SCAN+rVV10 single point, with a search for lower electronic states, 26 runs (81 to 91 atoms): 48 to 205 s each on 16 vCPUs (AMD EPYC, AMD EPYC 9755, Intel Xeon).", "search for the lowest product with the learned potential PET-MAD and D3(BJ), 3 runs (84 to 91 atoms): 176 to 291 s each on 16 vCPUs (AMD EPYC, Intel Xeon).", "r²SCAN+rVV10 relaxation of a molecule in the DFT code, with the learned potential PET-MAD choosing the steps, 4 runs (3 to 4 atoms): 9 to 109 s each on 8 vCPUs (AMD EPYC, Intel Xeon).", "r²SCAN+rVV10 single point of a molecule in the DFT code, with a search for lower electronic states, 4 runs (3 to 4 atoms): 13 to 25 s each on 8 vCPUs (AMD EPYC, Intel Xeon).", "search for the step's paths with the learned potential PET-MAD and D3(BJ) (91 atoms): 4,838 s on 16 vCPUs (AMD EPYC).", "starts for a second search with the learned potential PET-MAD and D3(BJ) (91 atoms): 330 s on 8 vCPUs (AMD EPYC).", "searches for saddles and their ends with a learned potential, and not DFT (91 atoms): 213 s on one shared H100.", "single points on a second search's paths with the learned potential PET-MAD and D3(BJ) (91 atoms): 184 s on 4 vCPUs (AMD EPYC).", "r²SCAN+rVV10 search for saddles and their ends in the DFT code, with the learned potential PET-MAD choosing the steps (91 atoms): 1,485 s on 16 vCPUs (Intel Xeon).", "first guesses at the step's saddles with the learned potential PET-MAD and D3(BJ) (87 atoms): 313 s on 16 vCPUs (AMD EPYC).", "relaxations with a learned potential, and not DFT (87 atoms): 41 s on one shared H100.", "checks of the proposed structures with the learned potential PET-MAD and D3(BJ) (87 atoms): 20 s on 8 vCPUs (AMD EPYC).", "rev-vdW-DF2 single point, with a search for lower electronic states, 2 runs (84 to 87 atoms): 59 to 65 s each on 16 vCPUs (Intel Xeon).", "RPBE single point, with a search for lower electronic states, 2 runs (84 to 87 atoms): 46 to 128 s each on 16 vCPUs (Intel Xeon).", "HSE06-D3(BJ) single point, with a search for lower electronic states, 2 runs (84 to 87 atoms): 335 to 615 s each on 16 vCPUs (AMD EPYC, AMD EPYC 9755).", "ωB97M-V single point, with a search for lower electronic states (87 atoms): 2,327 s on 16 vCPUs (Intel Xeon).", "rev-vdW-DF2 single point of a molecule in the DFT code, with a search for lower electronic states, 3 runs (3 to 4 atoms): 9 to 15 s each on 8 vCPUs (AMD EPYC, Intel Xeon).", "RPBE single point of a molecule in the DFT code, with a search for lower electronic states, 3 runs (3 to 4 atoms): 6 to 11 s each on 8 vCPUs (AMD EPYC, Intel Xeon).", "HSE06-D3(BJ) single point of a molecule in the DFT code, with a search for lower electronic states, 3 runs (3 to 4 atoms): 11 to 25 s each on 8 vCPUs (AMD EPYC, Intel Xeon).", "rev-vdW-DF2 single points on 5 structures in the DFT code, with a search for lower electronic states (91 atoms): 845 s on 16 vCPUs (Intel Xeon).", "RPBE single points on 5 structures in the DFT code, with a search for lower electronic states (91 atoms): 603 s on 16 vCPUs (Intel Xeon).", "HSE06-D3(BJ) single points on 5 structures in the DFT code, with a search for lower electronic states (91 atoms): 4,287 s on 16 vCPUs (Intel Xeon).", "r²SCAN+rVV10 force constants by finite differences in the DFT code, 6 runs (84 to 91 atoms): 441 to 2,480 s each on 16 vCPUs (AMD EPYC, Intel Xeon).", "r²SCAN+rVV10 force constants by finite differences in the DFT code, 3 runs (3 to 4 atoms): 32 to 119 s each on 8 vCPUs (AMD EPYC, Intel Xeon).", "search for adsorbed complexes with the learned potential PET-MAD and D3(BJ), 2 runs (91 atoms): 804 to 816 s each on 16 vCPUs (AMD EPYC).", "single points of a molecule or a capped cluster in HSE06-D3(BJ), ωB97M-V, r²SCAN+rVV10, in a triple-zeta basis, in the DFT code, 11 runs (3 to 29 atoms): 2 to 75 s each on 8 vCPUs (AMD EPYC, Intel Xeon).", "CCSD(T) of a molecule or a capped cluster in a triple-zeta basis, with MP2 in a quadruple-zeta one, in the DFT code, 4 runs (22 to 25 atoms): 108 to 656 s each on 16 vCPUs (AMD EPYC, Intel Xeon).", "CCSD(T) of a molecule or a capped cluster in a triple-zeta basis, with MP2 in a quadruple-zeta one, in the DFT code, 3 runs (3 to 4 atoms): 3 to 6 s each on 8 vCPUs (AMD EPYC).", "CCSD(T) of a molecule or a capped cluster in a triple-zeta basis, with MP2 in a quadruple-zeta one, in the DFT code, 4 runs (29 atoms): 174 to 494 s each on 32 vCPUs (AMD EPYC, Intel Xeon)."]}